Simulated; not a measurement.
{"material": "amorphous As₂₈Sb₆Te₅₂Se₁₄", "family": "selector and phase-change alloys", "design": {"base": "Te", "second": "As", "second_percent": 28, "third": "Se", "third_percent": 14, "fourth": "Sb", "fourth_percent": 6}, "nominal_atomic_percent": {"As": 28.0, "Sb": 6.0, "Se": 14.0, "Te": 52.0}, "method": "One cell of this glass, which learned potentials quenched from the melt and DFT then relaxed. One cell's values scatter about the glass's. The melts were cooled under a load, which was chosen to bring six trial glasses near their measured densities. So fast a quench leaves more disorder than a real glass has, and the composition may really crystallise or unmix. VASP then calculated the cells in r²SCAN+rVV10 at one k-point, without spin. A cell counts as relaxed if no force is over 0.15 eV/Å. A learned potential proposes how the ions follow a strain or a field, and directions in which it slides are pinned. That can leave one cell's modulus a fifth too high. The moduli are Voigt's averages, an upper bound. Neighbours are counted within 0.4 Å of the sum of their covalent radii but not across four-membered rings, and their means are over the atoms. The mean bond length averages each kind of bond's median. The formation energy is from the elements' crystals and molecules, whose runs had their own cutoff and k-meshes, with no correction. The electrons' responses are plain r²SCAN's. The spectrum is of independent electrons on a finer mesh, with the empty bands raised by HSE06's shift. Tauc's line is fitted where α is 100,000 to 400,000 per cm. The index is at 1550 nm, from that spectrum alone. The index leaves out the defects' absorption, below the Tauc gap or under 0.25 eV in r²SCAN. A nearly gapless cell's index can be a fifth from the others'.", "check_against_measurements": {"summary": "Against measurements on chalcogenide films and glasses, this method's mean error, and its root-mean-square error in a change, were: density 3% low and 4% (32 cases, and 1 with no value); Young's modulus 14% low and 20% (32 cases); index 7% high and 11% (18 cases); dielectric constant κ 4% high and 24% (8 cases, and 2 with no value); Tauc gap 22% low and 29% (27 cases). Over amorphous materials of all sorts, they were 1% high and 2% for 50 bond lengths, and 1% high and 13% for 53 coordination numbers. Between like materials the Tauc gap did no better than predicting no change. There were too few cases to judge dielectric constant κ. No formation energy or thermal conductivity was compared.", "properties": {"density": {"bar": "met", "least_change_taken_as_resolved": "10%"}, "Young's modulus": {"bar": "missed, with an error in a change of 20%, against a bar of 13% and 44% for predicting no change", "least_change_taken_as_resolved": "22%"}, "refractive index": {"bar": "missed, with an error in a change of 11%, against a bar of 3.5% and 22% for predicting no change", "least_change_taken_as_resolved": "13%"}, "mean bond length": {"bar": "missed, with an error in a change of 2.7% among films, against a bar of 2% and 22% for predicting no change", "least_change_taken_as_resolved": "4%"}, "mean coordination number": {"bar": "missed, with an error in a change of 13% (15% among films), against a bar of 10% and 69% for predicting no change", "least_change_taken_as_resolved": "17%"}}, "failed": {"Tauc gap, between like materials": "an error in a change of 29%, against a bar of 9% and 24% for predicting no change"}}, "atoms_in_the_cell": {"As": 28, "Sb": 6, "Se": 14, "Te": 52}, "density_g_per_cm3": 5.281, "youngs_modulus_gpa": 17.632, "mean_coordination": 2.4, "mean_bond_length_angstrom": 2.661, "formation_energy_ev_per_atom": 0.064, "refractive_index": 3.907, "tauc_gap_ev": 0.915, "bulk_modulus_gpa": 15.735, "shear_modulus_gpa": 6.713, "hse06_gap_between_levels_at_gamma_ev": 1.027, "failures": ["It gave no response to a field. The electrons didn't reach self-consistency."], "structure_from_the_learned_potential": {"cubic_cell_side_angstrom": 14.833, "positions_angstrom": {"As": [[5.218, 10.887, 8.52], [0.972, 2.489, 3.049], [6.553, 6.708, 5.703], [10.132, 4.433, 13.439], [2.243, 0.01, 13.721], [10.887, 13.098, 8.53], [7.74, 13.5, 7.884], [13.104, 13.414, 7.492], [7.176, 4.724, 7.063], [9.718, 10.534, 14.517], [0.755, 9.772, 1.429], [10.613, 0.735, 8.647], [1.692, 5.005, 10.82], [8.126, 1.039, 8.428], [5.536, 2.24, 5.612], [11.874, 13.333, 14.451], [4.128, 11.412, 11.793], [11.397, 12.949, 10.96], [1.801, 13.736, 9.572], [14.081, 4.509, 10.635], [9.76, 11.237, 2.042], [7.278, 9.312, 12.969], [7.678, 8.09, 7.344], [6.8, 3.762, 10.154], [1.961, 9.98, 3.547], [7.868, 3.674, 14.279], [1.538, 13.682, 3.535], [13.464, 6.67, 9.583]], "Sb": [[11.484, 2.477, 1.76], [3.994, 8.963, 14.413], [0.555, 7.688, 13.051], [1.344, 6.31, 3.568], [8.352, 1.031, 14.227], [0.447, 0.952, 6.636]], "Se": [[5.978, 7.689, 8.91], [1.324, 1.197, 9.181], [1.443, 7.392, 10.598], [12.012, 10.978, 14.031], [2.354, 10.712, 13.244], [3.138, 10.653, 9.766], [11.093, 0.599, 11.004], [14.624, 7.596, 1.811], [2.701, 6.722, 14.176], [10.466, 13.5, 1.597], [7.742, 3.124, 5.36], [5.21, 8.481, 12.113], [1.451, 4.38, 1.693], [1.587, 3.073, 5.334]], "Te": [[14.337, 5.614, 7.156], [8.737, 1.954, 2.074], [8.172, 6.941, 13.826], [12.688, 5.487, 4.267], [3.631, 14.162, 11.493], [4.513, 2.934, 0.502], [14.693, 0.532, 12.748], [6.35, 12.145, 14.511], [10.166, 10.587, 6.575], [7.346, 10.398, 6.025], [14.613, 12.964, 11.147], [13.888, 5.235, 13.17], [8.185, 14.114, 5.302], [11.641, 5.251, 1.634], [5.674, 0.201, 14.76], [5.797, 0.079, 4.106], [2.962, 0.838, 2.361], [14.337, 10.255, 9.598], [4.408, 4.242, 4.205], [14.309, 13.374, 0.656], [2.694, 4.515, 8.44], [8.794, 12.691, 11.527], [11.92, 13.203, 5.153], [11.584, 2.229, 13.805], [11.839, 2.415, 5.305], [3.638, 7.997, 3.073], [12.141, 7.887, 12.025], [10.063, 8.157, 0.699], [3.403, 7.641, 7.377], [13.044, 2.965, 7.763], [2.373, 13.777, 5.981], [4.487, 2.645, 9.49], [8.253, 6.57, 3.782], [0.754, 8.124, 6.241], [13.97, 10.974, 6.972], [3.263, 12.009, 2.461], [10.708, 7.945, 6.06], [8.269, 10.112, 10.595], [10.701, 6.344, 9.569], [12.562, 8.276, 3.949], [7.104, 11.375, 2.186], [6.136, 4.703, 12.492], [7.207, 1.242, 10.881], [5.158, 13.522, 8.144], [11.544, 9.88, 10.114], [9.802, 4.618, 7.397], [13.383, 0.466, 4.026], [6.193, 5.218, 2.356], [13.777, 11.341, 2.538], [10.156, 3.892, 10.864], [2.569, 2.566, 13.411], [4.163, 10.106, 6.242]]}}, "structure_relaxed_by_dft": {"cubic_cell_side_angstrom": 14.923, "positions_angstrom": {"As": [[5.256, 10.887, 8.646], [0.921, 2.461, 3.001], [6.48, 6.716, 5.731], [10.314, 4.312, 13.561], [2.303, 14.794, 13.72], [11.091, 13.066, 8.728], [7.779, 13.556, 8.126], [13.323, 13.453, 7.666], [7.142, 4.756, 7.123], [9.761, 10.553, 14.805], [0.861, 9.881, 1.615], [10.721, 0.636, 8.728], [1.706, 5.005, 10.83], [8.219, 1.042, 8.405], [5.559, 2.341, 5.494], [11.941, 13.304, 14.749], [4.264, 11.373, 11.937], [11.507, 13.074, 11.177], [1.772, 13.713, 9.607], [14.153, 4.649, 10.717], [9.874, 11.162, 2.289], [7.285, 9.348, 13.087], [7.572, 8.155, 7.369], [6.259, 3.796, 10.077], [2.193, 9.985, 3.681], [8.247, 3.251, 14.427], [1.708, 13.839, 3.487], [13.547, 6.759, 9.53]], "Sb": [[11.989, 2.56, 1.613], [4.088, 8.982, 14.642], [0.683, 7.887, 12.952], [1.358, 6.326, 3.554], [8.752, 0.622, 14.408], [0.349, 0.96, 6.7]], "Se": [[5.77, 7.851, 8.865], [1.067, 1.038, 9.35], [1.692, 7.4, 10.591], [12.092, 10.958, 14.359], [2.533, 10.861, 13.536], [3.17, 10.703, 9.94], [10.973, 0.59, 11.116], [14.755, 7.695, 1.826], [2.643, 6.869, 14.357], [10.503, 13.457, 1.839], [7.756, 3.244, 5.362], [5.172, 8.636, 12.195], [1.295, 4.391, 1.667], [1.429, 3.134, 5.259]], "Te": [[14.36, 5.611, 7.185], [9.051, 2.259, 1.836], [8.11, 6.972, 13.814], [12.727, 5.615, 4.337], [3.659, 14.141, 11.505], [4.687, 3.307, 14.273], [14.744, 0.176, 12.86], [6.533, 12.189, 14.87], [10.054, 10.644, 6.563], [7.225, 10.488, 6.083], [14.735, 12.743, 11.175], [14.096, 5.451, 13.225], [8.37, 14.259, 5.557], [11.738, 5.307, 1.689], [6.028, 14.91, 14.84], [6.035, 0.042, 4.225], [3.075, 0.918, 2.406], [14.58, 10.172, 9.438], [4.471, 4.132, 3.835], [14.39, 13.421, 0.798], [2.553, 4.405, 8.402], [8.853, 12.691, 11.516], [12.037, 13.334, 5.362], [12.033, 2.338, 13.767], [11.864, 2.586, 5.404], [3.757, 7.981, 3.05], [12.275, 8.105, 12.053], [10.041, 8.07, 0.63], [3.208, 7.77, 7.27], [12.981, 3.082, 7.909], [2.399, 14.045, 6.014], [4.148, 2.388, 9.447], [8.21, 6.765, 3.812], [0.625, 8.214, 6.038], [14.174, 11.042, 6.864], [3.472, 12.104, 2.611], [10.623, 8.039, 5.89], [8.396, 10.07, 10.777], [10.844, 6.524, 9.802], [12.491, 8.381, 3.759], [7.233, 11.353, 2.488], [5.364, 5.054, 12.242], [7.629, 1.686, 10.966], [5.199, 13.579, 8.2], [11.83, 10.052, 10.09], [9.761, 4.675, 7.678], [13.367, 0.545, 4.169], [6.29, 5.336, 2.177], [14.02, 11.448, 2.787], [9.725, 4.083, 10.921], [2.164, 2.463, 13.481], [3.967, 10.321, 6.425]]}}, "run_times": ["melt and quench on a learned NEP in LAMMPS, and an anneal on PET-MAD-S 1.6, 6 runs (100 atoms): 967 to 1,066 s each on 4 vCPUs (AMD EPYC).", "r²SCAN+rVV10 relaxation in VASP, 6 runs (100 atoms): 1,178 to 3,020 s each on 16 vCPUs (AMD EPYC).", "r²SCAN response to a field in VASP, 2 runs (100 atoms): 3,425 to 3,476 s each on 16 vCPUs (AMD EPYC).", "r²SCAN+rVV10 force constants in VASP, 2 runs (100 atoms): 484 to 737 s each on 16 vCPUs (Intel Xeon).", "r²SCAN+rVV10 elastic constants in VASP, 6 runs (100 atoms): 1,196 to 1,470 s each on 16 vCPUs (AMD EPYC, Intel Xeon).", "HSE06 levels in VASP, 4 runs (100 atoms): 169 to 237 s each on 16 vCPUs (AMD EPYC, Intel Xeon).", "r²SCAN optical spectrum in VASP, 4 runs (100 atoms): 438 to 747 s each on 16 vCPUs (AMD EPYC, Intel Xeon).", "r²SCAN response to a field in VASP, with no result, 2 runs: 9,753 to 11,900 s each on 16 vCPUs (AMD EPYC)."]}